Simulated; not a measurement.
{"formula": "Y2MgCoC", "space_group": "P4/mmm", "property": "orbital make-up of the electronic states", "method": {"name": "r²SCAN, with Löwdin's projections of the states", "program": "our DFT code", "known_error": "In our tests on 61 crystals, our DFT code and VASP agreed within 0.05 eV on a centre and 1 point on a share nine times in ten, but another choice of orbitals often changes a share by 10 to 60% of itself, and typically moves a centre by 0.1 eV, or by 0.3 for an early metal's d and 0.7 for a metal's p."}, "notes": ["Our DFT code projects the states on free atoms' orbitals, made orthogonal by Löwdin's method, and our own script averages over energy, so counts and shares are approximate.", "A shell's centre is the mean energy of the middle 80% of its filled states, over all its element's atoms, and its marks are the means around their 10% and 90% points. Its count includes its share of the bonds, so a formally empty shell has one too.", "Energies are from the Fermi level, and states are counted down to −12 eV, or −17 for Y 4d and C 2p. A shell may have gaps between its marks, so its centre is a mean and needn't be a level. Weight in a distant band can pull a mark far out, and the centre too.", "Densities of states are of both spins, and are converged to about 5%, except beside narrow peaks and in dips. Those at the Fermi level are averaged over about 0.1 eV, so beside a steep edge they take in its tail.", "The rest of the states lies in shells that aren't named, such as most elements' outer s, or in no orbital, as between the atoms. Most metals' empty p shells aren't projected on, so their neighbours' counts and shares take in part of that weight.", "The d shell of Y is wide enough to take in part of the neighbours' states, so its weight in the filled states and at the Fermi level can be too high.", "The remaining notes are on the crystal's structure and ground state.", "r²SCAN puts the magnetic metals Cr, Fe and Co too low in energy beside many of their compounds, so one that has been made can seem unstable, most of all where that element is among its competing phases.", "r²SCAN can give a metal moments that are too large, or that the real one lacks, and can choose the wrong order."], "structure": {"cell": {"a": 5.089, "c": 3.687}, "sites": [["Y", "2e", 0, 0.5, 0.5], ["Mg", "1a", 0, 0, 0], ["Co", "1c", 0.5, 0.5, 0], ["C", "1d", 0.5, 0.5, 0.5]], "relaxed_in": "r²SCAN", "starting_structure": "a calculated one from the Alexandria database"}, "values": {"filled_shells": {"Y 4d": {"electrons_per_atom": 2.3, "centre_eV": -1.9, "lower_mark_eV": -5.3, "upper_mark_eV": -0.3}, "Co 3d": {"electrons_per_atom": 7.7, "centre_eV": -2.51, "lower_mark_eV": -4.5, "upper_mark_eV": -1.1}, "C 2p": {"electrons_per_atom": 3.4, "centre_eV": -3.4, "lower_mark_eV": -5.2, "upper_mark_eV": -1.6}}, "states_at_the_fermi_level_per_eV_per_atom": 0.55, "mean_states_per_eV_per_atom_in_ranges_from_the_fermi_level": {"−1.5 to 0 eV": 0.65, "−0.3 to 0 eV": 0.59, "0 to 0.3 eV": 0.43, "0 to 1.5 eV": 0.68}, "shares_at_the_fermi_level_percent": {"Y 4d": 55, "Co 3d": 18, "C 2p": 6, "the rest": 22}, "states_at_the_fermi_level_per_eV_per_atom_of_its_element": {"Y 4d": 0.75, "Co 3d": 0.48, "C 2p": 0.16}}, "ground_state": {"method": "r²SCAN", "program": "our DFT code", "energy_above_hull_meV_per_atom": 65, "magnetic_order": "antiferromagnetic"}, "notes_on_the_results": {"notes": ["Within 1.5 eV of the Fermi level the density of states, per eV and atom and averaged over about 0.1 eV, is highest (1.31) at −1.45 eV. It stays above half of that from −1.68 to −1.32 eV, which reaches beyond those 1.5 eV. Within 1.5 eV of the Fermi level it is lowest (0.39) at −0.35 eV."]}, "run_times": {"this_property": ["Our DFT code, r²SCAN single point with density of states (10 atoms, 245 k-points, 1,521-point k-mesh for the density of states, spin-polarised): 21 s on 16 vCPUs (AMD EPYC)."]}}